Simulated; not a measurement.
{"material": "amorphous Hf₄₉Sc₂₄Ta₁₉Mg₈ oxide", "family": "amorphous high-κ oxides", "design": {"base": "Hf", "second": "Sc", "second_percent": 24, "third": "Ta", "third_percent": 19, "fourth": "Mg", "fourth_percent": 8, "nitrogen": 0}, "nominal_atomic_percent": {"Hf": 16.93, "Mg": 2.76, "O": 65.46, "Sc": 8.29, "Ta": 6.56}, "method": "One cell of this glass, which learned potentials quenched from the melt and DFT then relaxed. One cell's values scatter about the glass's. Springs kept the hot anions from pairing. So fast a quench leaves more disorder than a real glass has, and the composition may really crystallise or unmix. VASP then calculated the cells in r²SCAN+rVV10 at one k-point, without spin. A cell counts as relaxed if no force is over 0.15 eV/Å. A learned potential proposes how the ions follow a strain or a field, and directions in which it slides are pinned. That can leave one cell's modulus a fifth too high. The moduli are Voigt's averages, an upper bound. Neighbours are counted within 1.32 times the cation's usual distance to its three nearest anions, and their means are over the cations. The mean bond length averages each kind of bond's median. The formation energy is from the elements' crystals and molecules, whose runs had their own cutoff and k-meshes, with no correction. The electrons' responses are plain r²SCAN's. The spectrum is of independent electrons on a finer mesh, with the empty bands raised by HSE06's shift. Tauc's line is fitted where α is 30,000 to 200,000 per cm, and no gap is given where it ends well below the cells' lowest transitions. The index is at 633 nm, from ε∞ in a finite field, with that spectrum's dispersion.", "check_against_measurements": {"summary": "Against measurements on dense films and bulk glasses of oxides and oxynitrides, this method's mean error, and its root-mean-square error in a change, were: density 1% low and 5% (45 cases); Young's modulus 18% low and 21% (29 cases); index 1% high and 3% (34 cases); dielectric constant κ 3% low and 37% (76 cases); Tauc gap 13% low and 23% (31 cases, and 1 with no value). Over amorphous materials of all sorts, they were 1% high and 2% for 50 bond lengths, and 1% high and 13% for 53 coordination numbers. No formation energy or thermal conductivity was compared.", "properties": {"density": {"bar": "met", "least_change_taken_as_resolved": "12%"}, "Young's modulus": {"bar": "missed, with an error in a change of 21% (23% among films), against a bar of 11% and 64% for predicting no change", "least_change_taken_as_resolved": "26%"}, "refractive index": {"bar": "missed, with an error in a change of 4.1% among films, against a bar of 3.5% and 19% for predicting no change", "least_change_taken_as_resolved": "7%"}, "dielectric constant κ": {"bar": "missed, with an error in a change of 37% (45% among films), against a bar of 15% and 90% for predicting no change", "least_change_taken_as_resolved": "57%"}, "Tauc gap": {"bar": "missed, with an error in a change of 23%, against a bar of 9% and 39% for predicting no change", "least_change_taken_as_resolved": "26%"}, "mean bond length": {"bar": "missed, with an error in a change of 2.7% among films, against a bar of 2% and 22% for predicting no change", "least_change_taken_as_resolved": "4%"}, "mean coordination number": {"bar": "missed, with an error in a change of 13% (15% among films), against a bar of 10% and 69% for predicting no change", "least_change_taken_as_resolved": "17%"}}}, "atoms_in_the_cell": {"Hf": 17, "Mg": 3, "O": 64, "Sc": 8, "Ta": 6}, "density_g_per_cm3": 7.774, "youngs_modulus_gpa": 133.97, "mean_coordination": 6.206, "mean_bond_length_angstrom": 2.083, "formation_energy_ev_per_atom": -3.566, "static_dielectric_constant": 17.356, "refractive_index": 2.085, "tauc_gap_ev": 5.145, "bulk_modulus_gpa": 126.52, "shear_modulus_gpa": 50.611, "electronic_dielectric_constant": 4.21, "hse06_gap_between_levels_at_gamma_ev": 5.001, "failures": [], "structure_from_the_learned_potential": {"cubic_cell_side_angstrom": 10.638, "positions_angstrom": {"Hf": [[0.72, 7.494, 7.873], [9.187, 10.385, 0.064], [4.582, 7.998, 3.22], [3.891, 3.98, 2.589], [7.351, 5.914, 0.778], [3.171, 2.148, 9.915], [0.098, 2.798, 0.002], [8.762, 1.701, 8.201], [1.129, 1.843, 2.694], [8.978, 5.214, 8.671], [8.087, 6.417, 5.357], [4.722, 5.241, 5.483], [8.431, 1.201, 2.947], [6.081, 10.452, 5.151], [4.291, 8.562, 7.146], [6.328, 2.754, 6.134], [1.55, 0.153, 8.074]], "Mg": [[7.908, 8.048, 8.192], [2.704, 2.351, 6.086], [2.111, 10.017, 0.834]], "O": [[7.639, 1.409, 9.938], [2.545, 2.841, 3.584], [4.886, 1.306, 5.721], [6.413, 9.803, 0.111], [2.683, 0.1, 9.709], [8.757, 8.167, 6.374], [8.403, 10.048, 1.979], [1.186, 5.33, 3.974], [6.614, 7.494, 4.338], [0.359, 3.614, 1.799], [9.581, 7.266, 8.944], [9.517, 0.861, 6.48], [4.798, 6.699, 6.935], [0.714, 3.099, 5.9], [1.702, 3.892, 9.972], [8.46, 7.747, 1.165], [8.174, 9.932, 8.863], [3.844, 8.701, 1.254], [4.17, 2.68, 1.108], [9.263, 5.404, 0.099], [8.912, 3.258, 3.425], [0.11, 5.425, 7.582], [1.245, 6.991, 5.973], [9.16, 7.628, 3.86], [2.101, 0.099, 2.714], [7.007, 2.212, 1.941], [2.617, 8.186, 3.54], [5.894, 4.583, 1.566], [8.13, 10.0, 4.508], [2.392, 2.049, 8.069], [5.947, 9.651, 3.252], [5.115, 1.484, 9.554], [0.45, 9.276, 4.653], [9.711, 1.399, 1.208], [0.043, 9.402, 7.447], [6.062, 7.481, 1.725], [0.193, 9.3, 0.292], [10.439, 0.927, 9.279], [6.843, 1.269, 7.48], [4.297, 9.182, 5.188], [9.646, 5.115, 5.125], [7.043, 4.519, 9.757], [4.199, 6.807, 9.722], [5.293, 4.079, 7.148], [8.289, 3.241, 6.891], [10.275, 1.229, 3.941], [6.178, 9.509, 7.037], [4.304, 6.032, 3.695], [1.657, 1.651, 0.666], [6.829, 4.815, 5.159], [2.106, 0.421, 6.129], [5.065, 3.54, 4.211], [1.459, 6.75, 9.687], [6.676, 7.159, 9.759], [7.608, 6.107, 7.426], [4.802, 9.33, 9.006], [0.308, 6.68, 2.047], [2.895, 4.513, 6.025], [4.168, 4.253, 9.55], [7.288, 1.703, 4.643], [9.597, 3.331, 9.073], [2.993, 5.415, 1.407], [8.036, 5.558, 2.66], [2.426, 8.761, 7.796]], "Sc": [[10.031, 4.998, 2.85], [10.329, 7.272, 0.336], [5.614, 5.486, 8.629], [2.368, 9.981, 4.504], [6.972, 3.9, 3.217], [9.507, 2.749, 5.303], [0.867, 7.372, 3.815], [6.131, 2.841, 0.275]], "Ta": [[7.729, 8.415, 2.873], [1.021, 4.988, 5.824], [5.23, 8.307, 0.018], [9.664, 9.722, 5.741], [6.283, 0.072, 8.954], [2.811, 5.461, 10.245]]}}, "structure_relaxed_by_dft": {"cubic_cell_side_angstrom": 10.601, "positions_angstrom": {"Hf": [[0.692, 7.468, 7.826], [9.104, 10.333, 0.063], [4.577, 7.97, 3.212], [3.866, 3.968, 2.597], [7.337, 5.887, 0.77], [3.166, 2.124, 9.902], [0.092, 2.771, 0.01], [8.736, 1.71, 8.182], [1.109, 1.82, 2.694], [8.917, 5.174, 8.613], [8.06, 6.407, 5.319], [4.716, 5.244, 5.46], [8.4, 1.195, 2.942], [6.069, 10.412, 5.13], [4.258, 8.552, 7.125], [6.288, 2.754, 6.116], [1.528, 0.154, 8.078]], "Mg": [[7.874, 8.018, 8.134], [2.683, 2.34, 6.076], [2.088, 9.978, 0.841]], "O": [[7.632, 1.397, 9.916], [2.531, 2.814, 3.59], [4.855, 1.284, 5.714], [6.439, 9.75, 0.099], [2.688, 0.09, 9.689], [8.765, 8.132, 6.337], [8.39, 10.003, 1.989], [1.182, 5.308, 3.938], [6.571, 7.481, 4.335], [0.377, 3.587, 1.803], [9.524, 7.226, 8.893], [9.484, 0.888, 6.469], [4.759, 6.695, 6.912], [0.703, 3.08, 5.877], [1.704, 3.849, 9.954], [8.438, 7.728, 1.119], [8.16, 9.901, 8.796], [3.847, 8.671, 1.268], [4.155, 2.655, 1.123], [9.238, 5.37, 0.094], [8.891, 3.252, 3.403], [0.097, 5.404, 7.541], [1.253, 6.974, 5.94], [9.128, 7.608, 3.831], [2.091, 0.085, 2.709], [6.977, 2.214, 1.941], [2.622, 8.147, 3.551], [5.867, 4.573, 1.555], [8.092, 9.967, 4.502], [2.376, 2.043, 8.056], [5.938, 9.629, 3.217], [5.111, 1.481, 9.509], [0.463, 9.254, 4.619], [9.67, 1.38, 1.218], [0.036, 9.384, 7.417], [6.056, 7.445, 1.718], [0.178, 9.275, 0.267], [10.397, 0.922, 9.256], [6.83, 1.269, 7.441], [4.306, 9.143, 5.162], [9.609, 5.099, 5.1], [7.027, 4.491, 9.707], [4.181, 6.785, 9.695], [5.251, 4.077, 7.126], [8.243, 3.28, 6.902], [10.224, 1.2, 3.957], [6.161, 9.474, 7.026], [4.302, 5.992, 3.656], [1.645, 1.618, 0.676], [6.804, 4.799, 5.14], [2.088, 0.41, 6.124], [5.048, 3.515, 4.212], [1.448, 6.713, 9.628], [6.659, 7.118, 9.727], [7.547, 6.1, 7.376], [4.78, 9.306, 8.984], [0.302, 6.674, 2.024], [2.891, 4.509, 5.993], [4.175, 4.229, 9.534], [7.282, 1.72, 4.641], [9.593, 3.325, 9.033], [2.949, 5.385, 1.412], [8.007, 5.57, 2.67], [2.402, 8.728, 7.789]], "Sc": [[10.009, 4.977, 2.824], [10.306, 7.246, 0.305], [5.584, 5.47, 8.59], [2.385, 9.952, 4.497], [6.944, 3.897, 3.209], [9.448, 2.758, 5.295], [0.863, 7.358, 3.789], [6.105, 2.836, 0.274]], "Ta": [[7.697, 8.38, 2.835], [1.017, 4.968, 5.795], [5.213, 8.264, 0.011], [9.653, 9.72, 5.713], [6.27, 0.063, 8.907], [2.793, 5.423, 10.209]]}}, "run_times": ["melt and quench on the learned potential PET-MAD-S 1.6 (with VASP's single points, to correct its pressure), 6 runs (98 to 104 atoms): 3,811 to 5,250 s each on 4 vCPUs (Intel Xeon).", "r²SCAN+rVV10 relaxation in VASP, 6 runs (98 to 104 atoms): 355 to 13,404 s each on 16 vCPUs (AMD EPYC, Intel Xeon).", "r²SCAN response to a field in VASP, 4 runs (98 to 104 atoms): 1,681 to 2,624 s each on 16 vCPUs (AMD EPYC).", "r²SCAN+rVV10 force constants in VASP, 4 runs (98 to 104 atoms): 733 to 1,282 s each on 16 vCPUs (AMD EPYC, Intel Xeon).", "r²SCAN+rVV10 elastic constants in VASP, 5 runs (98 to 104 atoms): 1,043 to 1,859 s each on 16 vCPUs (AMD EPYC, Intel Xeon).", "HSE06 levels in VASP, 4 runs (98 to 104 atoms): 241 to 282 s each on 16 vCPUs (AMD EPYC, Intel Xeon).", "r²SCAN optical spectrum in VASP, 4 runs (98 to 104 atoms): 814 to 1,038 s each on 16 vCPUs (AMD EPYC).", "r²SCAN+rVV10 elastic constants in VASP, with no result: 1,773 s on 16 vCPUs (AMD EPYC)."]}